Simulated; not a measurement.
{"reaction": "[Rh(H₂O)₆]³⁺ + C₂H₈N₂ ⇌ [Rh(C₂H₈N₂)(H₂O)₄]³⁺ + 2 H₂O", "what": "Binding of C₂H₈N₂, to give Rh(III) with 1 × ethylenediamine, at a net charge of +3", "ligand": {"name": "ethylenediamine", "as_a_neutral_molecule": "C₂H₈N₂", "SMILES_without_its_movable_protons,_and_with_its_donors_numbered": "[NH2:1]CC[NH2:2]"}, "about": "An equilibrium in water at 25 °C and infinite dilution, of the sort that decides what wet etches, cleans and polishes dissolve and keep in solution. A complex here has one central atom, and is given in its lowest form found, with whatever number of bound waters that has. Ions and ligands are crossed to fill series, so many of these species would really precipitate, polymerise or react further, or form too slowly to be seen, and none of that is considered.", "series": ["Binding of C₂H₈N₂, to give M(III) with 1 × ethylenediamine, at a net charge of +3", "Binding of L, with a charge of 0, to give Rh(III) with 1 × L, at a net charge of +3", "Binding of C₂H₈N₂, to give Rh(III) with n × ethylenediamine, at a net charge of +3"], "method": {"solvent": "There are two models of the water, both inside a continuum. The fuller one gives each solute 12 explicit outer waters, beyond any that are bound to its centre. The other has no outer waters. The continuum has no hydrogen bonds, and hydrates small or highly charged ions too weakly, so without outer waters a reaction that neutralises charge is often too favourable by many powers of ten.", "structures": "The learned potential OrbMol-v2, with a cheap continuum and corrections from DFT, searched the number of bound waters, the donors, the protons' places, the shape and the conformation. The lowest forms were then relaxed in B3LYP-D4 by PySCF, in C-PCM water with SMD's radii, with def2-SVP on H to F, def2-TZVP on heavier atoms (less the main groups' f functions), and diffuse functions on N, chalcogens and halogens. They were ranked by their free energy in ωB97M-V, the main method, less 8 kJ/mol for each bound water, which is our estimate of its gain from outer waters. The lowest was given outer waters, as were any close second and any likely form with one or two more bound waters, which may last only among outer ones. The lowest of those was then taken, by that method and the potential's vibrations, or by DFT's own where those were in doubt. It's used in every method. The model with no outer waters uses the form from which that cluster was begun, which needn't be its own lowest. Except under its clusters, a species is described below as it is with no outer waters.", "outer_waters": "The learned potential searched about 250 arrangements of the outer waters on that form, and B3LYP-D4 relaxed the whole of the likeliest cluster in which the solute keeps its protons and ligands. Its vibrations are from one-sided differences of DFT's forces, less the potential's estimate of their anharmonic error. A solute X has the chemical potential of X(H₂O)₁₂, less that of (H₂O)₁₂ at a twelfth of the liquid's concentration. One minimum so stands for the liquid's many arrangements. Bound waters may come off as it relaxes, which leaves more than 12 outer ones, and those further ones are subtracted at water's own chemical potential. The solute's conformation isn't searched again among the waters, so it may keep an inner hydrogen bond that they would really open. A free ligand, or an ion with only water's ligands, usually has the mean of two or three independent searches. Any CCSD(T) value with outer waters is ωB97M-V's, plus what CCSD(T) changes in the reaction without them, in which each proton is for this counted as H₃O⁺ less H₂O. There is none if a species has another form among the waters.", "free_energies": "All methods share the terms for nuclear motion: a rigid rotor with B3LYP-D4's unscaled harmonic vibrations, from differences of its forces, with Grimme's free-rotor entropy for modes under about 100 cm⁻¹. Small imaginary wavenumbers, which waters' nearly free turns often give, count as real. The terms include the spin's multiplicity and the symmetry number, which for a complex and its clusters is that of its donors on the nearest ideal polyhedron, halved if it's chiral and its ligand isn't. A linear complex has the whole molecule's, if that is larger. Other forms, conformers and orbital degeneracy aren't counted. Solutes are at 1 mol/L, and water is the pure liquid.", "energies": "Final energies are single points by PySCF, in the def2-TZVPD basis with density fitting, in SMD's continuum of water at 25 °C, with SMD18's radii for Br and I and at least 2 Å for each metal. Elements past Kr have def2's scalar-relativistic core potentials, and there is no other relativity, no spin–orbit coupling and no counterpoise correction. The second continuum is C-PCM, with 1.2 times the van der Waals radii (1.32 Å for H, and at least 2.4 Å for metals) and no surface tensions. The values in a vacuum are on the same structures. There most ions with two or more negative charges don't bind their last electrons, which only the basis holds in. CCSD(T) is a composite estimate of its basis limit in a vacuum, with ωB97M-V's solvation energy added: Hartree–Fock in quadruple zeta, MP2's correlation extrapolated from triple and quadruple zeta (both by PySCF), and Psi4's DLPNO-CCSD(T) less its local MP2 in triple zeta, with its normal cut-offs, but for a tight one on pairs and looser ones on triples. The bases are jun-cc-pV(n+d)Z for H, B to F and Al to Cl, cc-pwCVnZ for the d block, and aug-cc-pwCVnZ less its highest diffuse shell for the heavier p block, with core potentials from Cu on. The d block's outer cores and the heavier p block's d shells are correlated, and other cores are frozen. On 14 small reactions of ours, the local approximation was 0.014 eV (0.6% of their mean size) from canonical CCSD(T) on average, and at most 0.04 eV (3%), and bound every complex a little too weakly.", "water": "With outer waters, a water molecule's chemical potential is the step from (H₂O)₁₂ to (H₂O)₁₃, by the means of about 16 searches of each. Without them, it's that of one molecule in the continuum, at 55.34 mol/L.", "properties": "Charges, spins and Wiberg's bond orders are of ωB97M-V's orbitals in SMD, in intrinsic atomic orbitals that are built on the free atoms' Hartree–Fock orbitals. The frontier levels are that calculation's too, where the lowest empty one is often a diffuse state, and the dipole is about the centre of mass.", "tests": "Of 464 species that were searched again with twice the starts, 13 came out over 14 kJ/mol lower with outer waters, which is 2.5 powers of ten in a constant, and 13 as much higher. The largest fall was 25 kJ/mol. Of 925 searches of outer waters on ions that had several, 1 ended over 25 kJ/mol above their middle one, or the lower of two. Such a stray is left out, but wouldn't be noticed in a complex with a ligand, which nearly always has only one. In 189 reactions with no outer waters, ωB97M-V/def2-QZVPPD was 2.9 kJ/mol from the main method on average (4.2% of their free energies' mean size). In 189 reactions with no outer waters, ωB97M-V by Psi4 was 0.9 kJ/mol from the main method on average (1.3% of their free energies' mean size).", "runs": "The runs below include those on rival forms, whose warnings needn't apply to the forms that are used."}, "doubts": ["Some of these results are doubtful; see the notes after them."], "results": [{"model": "with 12 outer waters", "equation": "[Rh(H₂O)₆]³⁺ + C₂H₈N₂ ⇌ [Rh(C₂H₈N₂)(H₂O)₄]³⁺ + 2 H₂O", "known_error": "Against 553 binding constants that were measured, or follow from measured constants, ωB97M-V's values with 12 outer waters were 2.5 powers of ten off on average (50% of their mean size), with a mean error of +1.8. The other methods' average misses were: PBE0-D3(BJ) 3.3, r²SCAN-D4 2.9, CCSD(T) 2.5 (on 131). Between like-charged cases that differ only in the ion or the ligand, the 2741 changes were off by 67% of their measured mean size, and 92% of the 1754 of a power of ten or more had the right sign. Within one oxidation state, the 2708 changes were off by 67% of their measured mean size, and 92% of the 1736 of a power of ten or more had the right sign. The check of ωB97M-V, whose marks were 2 powers of ten, 50% and 85%, was missed. For the 172 with a ligand that we class, like this one, as binding by two donors, the mean error was +2.3, with a standard deviation of 1.8. For the 21 with this ligand, the mean error was +2.8, with a standard deviation of 1.6. Too few have this case's charges or this ion to give an error for those.", "scatter": "Independent searches of one solute's outer waters scatter by about 6 kJ/mol, which here is a standard deviation of about 1.3 in the value.", "log₁₀ K of binding": {"ωB97M-V": 26.3, "PBE0-D3(BJ)": 28.7, "r²SCAN-D4": 26.4, "CCSD(T)": 29.9}, "agreement": "The 4 methods agree in sign, and span 3.6, or 14% of ωB97M-V's value. They share the structures and the model of the water, whose errors aren't in that spread."}, {"model": "with no outer waters", "equation": "[Rh(H₂O)₆]³⁺ + C₂H₈N₂ ⇌ [Rh(C₂H₈N₂)(H₂O)₄]³⁺ + 2 H₂O", "known_error": "Against 553 binding constants that were measured, or follow from measured constants, ωB97M-V's values with no outer waters were 9.3 powers of ten off on average (185% of their mean size), with a mean error of +9.3. The other methods' average misses were: PBE0-D3(BJ) 10.0, r²SCAN-D4 10.1, LC-ωPBE-D3(BJ) 10.4, CCSD(T) 9.1 (on 188). Between like-charged cases that differ only in the ion or the ligand, the 2741 changes were off by 121% of their measured mean size, and 93% of the 1754 of a power of ten or more had the right sign. Within one oxidation state, the 2708 changes were off by 120% of their measured mean size, and 93% of the 1736 of a power of ten or more had the right sign. The check of ωB97M-V, whose marks were 2 powers of ten, 50% and 85%, was missed. For the 172 with a ligand that we class, like this one, as binding by two donors, the mean error was +9.8, with a standard deviation of 4.6. For the 21 with this ligand, the mean error was +5.5, with a standard deviation of 1.2. Too few have this case's charges or this ion to give an error for those.", "log₁₀ K of binding": {"ωB97M-V": 32.8, "PBE0-D3(BJ)": 35.1, "r²SCAN-D4": 33.8, "LC-ωPBE-D3(BJ)": 35.6, "CCSD(T)": 36.5}, "agreement": "The 5 methods agree in sign, and span 3.7, or 11% of ωB97M-V's value. They share the structures and the model of the water, whose errors aren't in that spread.", "in_another_continuum": {"ωB97M-V in C-PCM": 38.5}}], "free_energy's_parts_kJ_per_mol": {"ωB97M-V energy in a vacuum": -301.4, "ωB97M-V SMD solvation": 122.5, "B3LYP-D4 nuclear motion, with spin and symmetry": -8.4, "total with no outer waters": -187.3, "ωB97M-V change to the model with outer waters": 37.4, "total with 12 outer waters": -149.9}, "species": [{"species": "[Rh(H₂O)₆]³⁺", "spin": "singlet", "spins_tried": ["singlet"], "coordination_number": 6, "shape": "octahedral", "bonds_to_the_centre": [{"donor": "H₂O", "B3LYP-D4_lengths_Å": [2.039, 2.039, 2.04, 2.04, 2.041, 2.042], "ωB97M-V_bond_orders": [0.37, 0.37, 0.37, 0.37, 0.37, 0.37]}], "ωB97M-V_charges_e": {"Rh": 1.47, "H₂O, on average": 0.26}, "most_positive_proton": {"on": "O", "ωB97M-V_charge_e": 0.458, "B3LYP-D4_bond_length_Å": 0.976}, "ωB97M-V_levels_eV": {"highest filled": -11.937, "lowest empty": -0.807}, "ωB97M-V_dipole_D": 5.54, "ωB97M-V_SMD_solvation_energy_kJ_per_mol": -2022.3, "CCSD_T1_diagnostic": 0.0169, "B3LYP-D4_zero_point_energy_kJ_per_mol": 412.5, "symmetry_number": 24, "searched": {"relaxations by the learned potential": 264, "constitutions ranked by DFT": 4, "forms that DFT began to relax": 5}, "its_clusters_with_outer_waters": [{"hydrogen_bonds_given_to_the_outer_waters": 12, "hydrogen_bonds_taken_from_them": 3, "ωB97M-V_charge_on_them_e": 1.0, "B3LYP-D4_bonds_to_the_centre_Å": {"H₂O": [2.039, 2.041, 2.051, 2.056, 2.058, 2.059]}, "ωB97M-V_chemical_potential_less_that_with_no_outer_waters_kJ_per_mol": -100.4}, {"hydrogen_bonds_given_to_the_outer_waters": 12, "hydrogen_bonds_taken_from_them": 4, "ωB97M-V_charge_on_them_e": 0.99, "B3LYP-D4_bonds_to_the_centre_Å": {"H₂O": [2.039, 2.042, 2.045, 2.051, 2.061, 2.067]}, "ωB97M-V_chemical_potential_less_that_with_no_outer_waters_kJ_per_mol": -102.0}, {"hydrogen_bonds_given_to_the_outer_waters": 12, "hydrogen_bonds_taken_from_them": 3, "ωB97M-V_charge_on_them_e": 1.0, "B3LYP-D4_bonds_to_the_centre_Å": {"H₂O": [2.043, 2.046, 2.048, 2.051, 2.059, 2.06]}, "ωB97M-V_chemical_potential_less_that_with_no_outer_waters_kJ_per_mol": -105.0}]}, {"species": "C₂H₈N₂", "spin": "singlet", "most_positive_proton": {"on": "N", "ωB97M-V_charge_e": 0.289, "B3LYP-D4_bond_length_Å": 1.022}, "ωB97M-V_most_negative_donor's_charge_e": -0.72, "ωB97M-V_levels_eV": {"highest filled": -8.885, "lowest empty": 1.43}, "ωB97M-V_dipole_D": 0.48, "ωB97M-V_SMD_solvation_energy_kJ_per_mol": -39.3, "CCSD_T1_diagnostic": 0.0093, "B3LYP-D4_zero_point_energy_kJ_per_mol": 288.7, "symmetry_number": 2, "searched": {"relaxations by the learned potential": 132, "constitutions ranked by DFT": 1, "forms that DFT began to relax": 5}, "its_clusters_with_outer_waters": [{"hydrogen_bonds_given_to_the_outer_waters": 0, "hydrogen_bonds_taken_from_them": 2, "ωB97M-V_charge_on_them_e": -0.24, "ωB97M-V_chemical_potential_less_that_with_no_outer_waters_kJ_per_mol": 13.5}, {"hydrogen_bonds_given_to_the_outer_waters": 1, "hydrogen_bonds_taken_from_them": 2, "ωB97M-V_charge_on_them_e": -0.2, "ωB97M-V_chemical_potential_less_that_with_no_outer_waters_kJ_per_mol": 15.6}, {"hydrogen_bonds_given_to_the_outer_waters": 1, "hydrogen_bonds_taken_from_them": 2, "ωB97M-V_charge_on_them_e": -0.24, "ωB97M-V_chemical_potential_less_that_with_no_outer_waters_kJ_per_mol": 13.2}]}, {"species": "[Rh(C₂H₈N₂)(H₂O)₄]³⁺", "spin": "singlet", "spins_tried": ["singlet"], "coordination_number": 6, "shape": "octahedral", "opposite_each_other": ["H₂O and H₂O", "H₂O and amine N of C₂H₈N₂", "H₂O and amine N of C₂H₈N₂"], "bonds_to_the_centre": [{"donor": "amine N of C₂H₈N₂", "B3LYP-D4_lengths_Å": [2.031, 2.031], "ωB97M-V_bond_orders": [0.54, 0.53]}, {"donor": "H₂O", "B3LYP-D4_lengths_Å": [2.054, 2.054, 2.106, 2.107], "ωB97M-V_bond_orders": [0.35, 0.35, 0.27, 0.27]}], "ωB97M-V_charges_e": {"Rh": 1.31, "C₂H₈N₂": 0.81, "H₂O, on average": 0.22}, "most_positive_proton": {"on": "O", "ωB97M-V_charge_e": 0.454, "B3LYP-D4_bond_length_Å": 0.975}, "ωB97M-V_levels_eV": {"highest filled": -11.526, "lowest empty": -0.333}, "ωB97M-V_dipole_D": 4.81, "ωB97M-V_SMD_solvation_energy_kJ_per_mol": -1877.5, "CCSD_T1_diagnostic": 0.0166, "B3LYP-D4_zero_point_energy_kJ_per_mol": 584.1, "symmetry_number": 2, "searched": {"relaxations by the learned potential": 176, "constitutions ranked by DFT": 8, "forms that DFT began to relax": 7}, "B3LYP-D4_harmonic_wavenumbers_cm⁻¹": "43 92 111 154 161 172 179 191 195 217 237 251 257 302 335 407 427 458 462 476 554 578 620 628 671 703 754 785 803 817 867 891 894 898 1003 1017 1067 1119 1157 1212 1274 1318 1325 1378 1425 1449 1455 1574 1576 1601 1607 1618 1624 3089 3090 3149 3159 3441 3443 3508 3511 3689 3694 3707 3708 3760 3760 3778 3780", "B3LYP-D4_atoms_Å": "Rh 0.000 0.000 0.000; N -1.192 1.258 1.060; C -0.359 2.343 1.657; C 0.936 1.715 2.131; N 1.504 0.940 0.991; H -1.656 0.717 1.799; H -1.937 1.652 0.475; H -0.904 2.822 2.482; H -0.171 3.089 0.873; H 0.753 1.012 2.956; H 1.656 2.475 2.464; H 1.978 1.568 0.331; H 2.210 0.272 1.321; O -1.580 -0.951 -1.017; O -0.119 -1.353 1.541; O 0.164 1.403 -1.490; O 1.317 -1.306 -1.000; H 0.608 -2.003 1.518; H 2.027 -0.860 -1.495; H -0.691 1.660 -1.883; H -2.285 -1.290 -0.435; H 0.859 -1.872 -1.648; H 0.714 1.091 -2.233; H -0.942 -1.876 1.532; H -2.027 -0.375 -1.663", "its_clusters_with_outer_waters": [{"hydrogen_bonds_given_to_the_outer_waters": 8, "hydrogen_bonds_taken_from_them": 2, "ωB97M-V_charge_on_them_e": 0.69, "B3LYP-D4_bonds_to_the_centre_Å": {"amine N of C₂H₈N₂": [2.036, 2.04], "H₂O": [2.048, 2.058, 2.103, 2.111]}, "ωB97M-V_chemical_potential_less_that_with_no_outer_waters_kJ_per_mol": -69.0}], "the_first_cluster's_B3LYP-D4_atoms_Å": "Rh 0.000 0.000 0.000; N -1.660 0.184 1.171; C -1.404 1.217 2.212; C 0.022 1.041 2.699; N 0.914 1.022 1.505; H -1.840 -0.725 1.610; H -2.500 0.413 0.631; H -2.124 1.115 3.036; H -1.539 2.203 1.745; H 0.139 0.081 3.219; H 0.316 1.851 3.381; H 1.090 1.976 1.173; H 1.826 0.621 1.743; O -1.035 -1.047 -1.513; O 0.389 -1.754 1.005; O -0.347 1.798 -0.917; O 1.803 -0.176 -1.069; H 1.353 -2.007 0.907; H 2.342 0.679 -1.050; H -1.307 2.100 -0.896; H -1.208 -1.974 -1.181; H 1.635 -0.408 -2.017; H -0.094 1.795 -1.884; H -0.158 -2.492 0.608; H -1.939 -0.650 -1.690; O -3.454 -0.019 -1.825; H -3.945 -0.220 -2.636; H -3.990 -0.393 -1.069; O 2.981 -2.075 0.569; H 2.838 -1.452 -0.176; H 3.276 -2.904 0.163; O 0.325 1.848 -3.499; H 0.508 0.901 -3.713; H -0.389 2.127 -4.092; O 2.620 3.339 -3.201; H 1.772 2.875 -3.397; H 2.381 4.273 -3.095; O -5.140 -5.298 1.184; H -4.814 -5.948 0.541; H -6.031 -5.071 0.871; O 3.165 2.039 -0.885; H 4.120 1.887 -0.824; H 3.033 2.573 -1.712; O -2.881 2.479 -0.917; H -3.092 3.204 -1.524; H -3.219 1.657 -1.350; O -0.904 -5.900 -1.096; H -0.057 -6.276 -0.805; H -0.891 -5.992 -2.062; O -1.305 -3.339 -0.234; H -1.149 -4.262 -0.553; H -2.122 -3.347 0.326; O -3.502 -3.131 1.343; H -3.244 -3.043 2.274; H -4.105 -3.918 1.305; O -4.785 -0.944 0.297; H -4.847 -0.267 0.988; H -4.322 -1.708 0.720; O 0.827 -0.808 -3.500; H 0.037 -1.115 -3.001; H 1.061 -1.504 -4.132"}], "notes_on_the_results": {"doubts": ["C₂H₈N₂: In a cluster with outer waters: It has an imaginary wavenumber of 102i cm⁻¹, which was counted as real, so it may not be a minimum."]}, "run_times": ["a search by a learned potential (OrbMol-v2, with a cheap continuum), with single points by B3LYP-D4 in C-PCM water in PySCF, 3 runs (3 to 19 atoms): 18 to 146 s each on 8 vCPUs (AMD EPYC).", "relaxation of the likeliest forms by B3LYP-D4 in C-PCM water, in PySCF, 2 runs (19 to 28 atoms): 352 to 828 s each on 8 vCPUs (AMD EPYC).", "a search by a learned potential (OrbMol-v2, with a cheap continuum), with single points and forces by B3LYP-D4 in C-PCM water in PySCF, 2 runs (19 to 31 atoms): 122 to 449 s each on 8 vCPUs (AMD EPYC, Intel Xeon).", "relaxation of the likeliest forms by B3LYP-D4 in C-PCM water, in PySCF, 2 runs (3 to 12 atoms): 17 to 76 s each on 4 vCPUs (AMD EPYC).", "vibrations by B3LYP-D4 in C-PCM water, in PySCF, 2 runs (3 to 12 atoms): 5 to 132 s each on 4 vCPUs (AMD EPYC).", "def2-TZVPD single points in PySCF, in four functionals in SMD water, and in ωB97M-V also in C-PCM and a vacuum, 13 runs (3 to 25 atoms): 11 to 1,001 s each on 4 vCPUs (AMD EPYC, Intel Xeon).", "vibrations by B3LYP-D4 in C-PCM water, in PySCF, 2 runs (19 to 25 atoms): 204 to 473 s each on 16 vCPUs (AMD EPYC).", "a search of outer waters by a learned potential (OrbMol-v2, with a cheap continuum), 7 runs (48 to 61 atoms): 456 to 1,033 s each on 32 vCPUs (AMD EPYC, Intel Xeon).", "relaxation with outer waters by B3LYP-D4 in C-PCM water, in PySCF, 7 runs (48 to 61 atoms): 712 to 1,477 s each on 16 vCPUs (AMD EPYC).", "vibrations with outer waters by B3LYP-D4 in C-PCM water, in PySCF, 12 runs (48 to 61 atoms): 1,394 to 4,134 s each on 32 vCPUs (AMD EPYC, Intel Xeon).", "def2-TZVPD single points in PySCF, in three functionals in SMD water, 6 runs (48 to 55 atoms): 549 to 1,508 s each on 16 vCPUs (AMD EPYC).", "def2-TZVPD single points in PySCF, in three functionals in SMD water (61 atoms): 1,180 s on 32 vCPUs (Intel Xeon)."]}